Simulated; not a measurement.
{"series": "abstraction by a radical, as the face changes (reaction: H(g) + Br* → HBr(g); crystal: Si; cover of the other sites: Br; at a surface Si atom)", "what_changes": "the face", "about": "These values are gathered from the members' own records, and the series may have further members that aren't given here. A pair of members is compared in the methods that have both. The methods disagree on it if two put it in opposite orders, each by more than any stated margin, and it's otherwise too close to tell if one is within that margin. Signs are counted likewise. A percentage is null where the mean size is within the margin. Agreement between methods doesn't show that they're right.", "quantities": [{"quantity": "the barrier from the lowest earlier minimum on the surface to the saddle, in eV", "methods_and_checks": ["Plane-wave PAW DFT on slabs in the DFT code, with no zero-point terms. A learned potential proposed the structures, r²SCAN+rVV10 converged them, and any other method is a single point on those. This sort of step missed our check against measurements. Against 3 measured activation energies for an H atom to take hydrogen from silicon or diamond, with zero-point terms added and the lowest of our mechanisms for each, r²SCAN+rVV10 was off by 0.15 eV on average (131% of their mean size), and too low in each. Most of that error is diamond's, as silicon has almost no barrier. RPBE has no dispersion term, so can put a state that dispersion binds, as it does a large adsorbed molecule, far too high. The methods' agreement is therefore also counted without it. A value “on a cluster” is a hybrid's on the slab, corrected to the named method on a cluster that is cut from it, and so isn't independent of that hybrid's."], "members": [{"member": "(001)-2×1", "r²SCAN+rVV10": 0.08, "CCSD(T) on a cluster": 0.31, "HSE06-D3(BJ)": 0.19, "rev-vdW-DF2": 0.0, "RPBE": 0.04, "ωB97M-V on a cluster": 0.33}, {"member": "(111)", "note": "Its own record lists a doubt. One of its states has partly filled levels, and so no true spin state.", "r²SCAN+rVV10": 0.03, "HSE06-D3(BJ)": 0.0, "rev-vdW-DF2": 0.0, "RPBE": -0.04}], "agreement": {"margin": 0.03, "all methods but CCSD(T) on a cluster and RPBE and ωB97M-V on a cluster": {"on_each_member's_sign": {"agree": 0, "disagree": 0, "too_close_to_tell": 2}, "on_each_pair's_order": {"agree": 0, "disagree": 0, "too_close_to_tell": 1}}, "all methods": {"on_each_member's_sign": {"agree": 0, "disagree": 0, "too_close_to_tell": 2}, "on_each_pair's_order": {"agree": 0, "disagree": 0, "too_close_to_tell": 1}}, "HSE06-D3(BJ) against r²SCAN+rVV10": {"on_each_member's_sign": {"agree": 1, "disagree": 0, "too_close_to_tell": 1}, "on_each_pair's_order": {"agree": 1, "disagree": 0}, "mean_difference": 0.04, "mean_absolute_difference_as_percent_of_the_mean_size": 127.3, "mean_absolute_difference_in_changes_between_members_as_percent_of_their_mean_size": 280.0}, "rev-vdW-DF2 against r²SCAN+rVV10": {"on_each_member's_sign": {"agree": 0, "disagree": 0, "too_close_to_tell": 2}, "on_each_pair's_order": {"agree": 0, "disagree": 0, "too_close_to_tell": 1}, "mean_difference": -0.055, "mean_absolute_difference_as_percent_of_the_mean_size": 100.0, "mean_absolute_difference_in_changes_between_members_as_percent_of_their_mean_size": 100.0}, "RPBE against r²SCAN+rVV10": {"on_each_member's_sign": {"agree": 1, "disagree": 0, "too_close_to_tell": 1}, "on_each_pair's_order": {"agree": 1, "disagree": 0}, "mean_difference": -0.055, "mean_absolute_difference_as_percent_of_the_mean_size": 100.0, "mean_absolute_difference_in_changes_between_members_as_percent_of_their_mean_size": 60.0}}}, {"quantity": "the largest rise on the whole way from the reactants to the products, any desorption included, in eV", "methods_and_checks": ["Plane-wave PAW DFT on slabs in the DFT code, with no zero-point terms. A learned potential proposed the structures, r²SCAN+rVV10 converged them, and any other method is a single point on those. This sort of step missed our check against measurements. Against 3 measured activation energies for an H atom to take hydrogen from silicon or diamond, with zero-point terms added and the lowest of our mechanisms for each, r²SCAN+rVV10 was off by 0.15 eV on average (131% of their mean size), and too low in each. Most of that error is diamond's, as silicon has almost no barrier. RPBE has no dispersion term, so can put a state that dispersion binds, as it does a large adsorbed molecule, far too high. The methods' agreement is therefore also counted without it. A value “on a cluster” is a hybrid's on the slab, corrected to the named method on a cluster that is cut from it, and so isn't independent of that hybrid's."], "members": [{"member": "(001)-2×1", "r²SCAN+rVV10": 0.27, "CCSD(T) on a cluster": 0.31, "HSE06-D3(BJ)": 0.34, "rev-vdW-DF2": 0.28, "RPBE": 0.11, "ωB97M-V on a cluster": 0.33}, {"member": "(111)", "note": "Its own record lists a doubt. One of its states has partly filled levels, and so no true spin state.", "r²SCAN+rVV10": 0.3, "CCSD(T) on a cluster": 0.29, "HSE06-D3(BJ)": 0.37, "rev-vdW-DF2": 0.3, "RPBE": 0.0, "ωB97M-V on a cluster": 0.32}], "agreement": {"margin": 0.03, "all methods but CCSD(T) on a cluster and RPBE and ωB97M-V on a cluster": {"on_each_member's_sign": {"agree": 2, "disagree": 0}, "on_each_pair's_order": {"agree": 0, "disagree": 0, "too_close_to_tell": 1}}, "all methods": {"on_each_member's_sign": {"agree": 1, "disagree": 0, "too_close_to_tell": 1}, "on_each_pair's_order": {"agree": 0, "disagree": 0, "too_close_to_tell": 1}}, "HSE06-D3(BJ) against r²SCAN+rVV10": {"on_each_member's_sign": {"agree": 2, "disagree": 0}, "on_each_pair's_order": {"agree": 0, "disagree": 0, "too_close_to_tell": 1}, "mean_difference": 0.07, "mean_absolute_difference_as_percent_of_the_mean_size": 24.6, "mean_absolute_difference_in_changes_between_members_as_percent_of_their_mean_size": null}, "rev-vdW-DF2 against r²SCAN+rVV10": {"on_each_member's_sign": {"agree": 2, "disagree": 0}, "on_each_pair's_order": {"agree": 0, "disagree": 0, "too_close_to_tell": 1}, "mean_difference": 0.005, "mean_absolute_difference_as_percent_of_the_mean_size": 1.8, "mean_absolute_difference_in_changes_between_members_as_percent_of_their_mean_size": null}, "CCSD(T) on a cluster against r²SCAN+rVV10": {"on_each_member's_sign": {"agree": 2, "disagree": 0}, "on_each_pair's_order": {"agree": 0, "disagree": 0, "too_close_to_tell": 1}, "mean_difference": 0.015, "mean_absolute_difference_as_percent_of_the_mean_size": 8.8, "mean_absolute_difference_in_changes_between_members_as_percent_of_their_mean_size": null}, "RPBE against r²SCAN+rVV10": {"on_each_member's_sign": {"agree": 1, "disagree": 0, "too_close_to_tell": 1}, "on_each_pair's_order": {"agree": 0, "disagree": 0, "too_close_to_tell": 1}, "mean_difference": -0.23, "mean_absolute_difference_as_percent_of_the_mean_size": 80.7, "mean_absolute_difference_in_changes_between_members_as_percent_of_their_mean_size": null}, "ωB97M-V on a cluster against r²SCAN+rVV10": {"on_each_member's_sign": {"agree": 2, "disagree": 0}, "on_each_pair's_order": {"agree": 0, "disagree": 0, "too_close_to_tell": 1}, "mean_difference": 0.04, "mean_absolute_difference_as_percent_of_the_mean_size": 14.0, "mean_absolute_difference_in_changes_between_members_as_percent_of_their_mean_size": null}}}, {"quantity": "the saddle's energy from the gas, in eV", "methods_and_checks": ["Plane-wave PAW DFT on slabs in the DFT code, with no zero-point terms. A learned potential proposed the structures, r²SCAN+rVV10 converged them, and any other method is a single point on those. This sort of step missed our check against measurements. Against 3 measured activation energies for an H atom to take hydrogen from silicon or diamond, with zero-point terms added and the lowest of our mechanisms for each, r²SCAN+rVV10 was off by 0.15 eV on average (131% of their mean size), and too low in each. Most of that error is diamond's, as silicon has almost no barrier. RPBE has no dispersion term, so can put a state that dispersion binds, as it does a large adsorbed molecule, far too high. The methods' agreement is therefore also counted without it. A value “on a cluster” is a hybrid's on the slab, corrected to the named method on a cluster that is cut from it, and so isn't independent of that hybrid's."], "members": [{"member": "(001)-2×1", "r²SCAN+rVV10": -0.01, "CCSD(T) on a cluster": 0.28, "HSE06-D3(BJ)": 0.15, "rev-vdW-DF2": -0.08, "RPBE": 0.11, "ωB97M-V on a cluster": 0.33}, {"member": "(111)", "note": "Its own record lists a doubt. One of its states has partly filled levels, and so no true spin state.", "r²SCAN+rVV10": -0.41, "HSE06-D3(BJ)": -0.32, "rev-vdW-DF2": -0.67, "RPBE": -0.38}], "agreement": {"margin": 0.03, "all methods but CCSD(T) on a cluster and RPBE and ωB97M-V on a cluster": {"on_each_member's_sign": {"agree": 1, "disagree": 1}, "on_each_pair's_order": {"agree": 1, "disagree": 0}}, "all methods": {"on_each_member's_sign": {"agree": 1, "disagree": 1}, "on_each_pair's_order": {"agree": 1, "disagree": 0}}, "HSE06-D3(BJ) against r²SCAN+rVV10": {"on_each_member's_sign": {"agree": 1, "disagree": 0, "too_close_to_tell": 1}, "on_each_pair's_order": {"agree": 1, "disagree": 0}, "mean_difference": 0.125, "mean_absolute_difference_as_percent_of_the_mean_size": 59.5, "mean_absolute_difference_in_changes_between_members_as_percent_of_their_mean_size": 17.5}, "rev-vdW-DF2 against r²SCAN+rVV10": {"on_each_member's_sign": {"agree": 1, "disagree": 0, "too_close_to_tell": 1}, "on_each_pair's_order": {"agree": 1, "disagree": 0}, "mean_difference": -0.165, "mean_absolute_difference_as_percent_of_the_mean_size": 78.6, "mean_absolute_difference_in_changes_between_members_as_percent_of_their_mean_size": 47.5}, "RPBE against r²SCAN+rVV10": {"on_each_member's_sign": {"agree": 1, "disagree": 0, "too_close_to_tell": 1}, "on_each_pair's_order": {"agree": 1, "disagree": 0}, "mean_difference": 0.075, "mean_absolute_difference_as_percent_of_the_mean_size": 35.7, "mean_absolute_difference_in_changes_between_members_as_percent_of_their_mean_size": 22.5}}}, {"quantity": "the adsorption energy, in eV", "methods_and_checks": ["Plane-wave PAW DFT on slabs in the DFT code, with no zero-point terms. A learned potential proposed the structures, r²SCAN+rVV10 converged them, and any other method is a single point on those. This sort of step missed our check against measurements. Against 3 measured activation energies for an H atom to take hydrogen from silicon or diamond, with zero-point terms added and the lowest of our mechanisms for each, r²SCAN+rVV10 was off by 0.15 eV on average (131% of their mean size), and too low in each. Most of that error is diamond's, as silicon has almost no barrier. RPBE has no dispersion term, so can put a state that dispersion binds, as it does a large adsorbed molecule, far too high. The methods' agreement is therefore also counted without it. A value “on a cluster” is a hybrid's on the slab, corrected to the named method on a cluster that is cut from it, and so isn't independent of that hybrid's."], "members": [{"member": "(001)-2×1", "r²SCAN+rVV10": -0.09, "CCSD(T) on a cluster": -0.03, "HSE06-D3(BJ)": -0.03, "rev-vdW-DF2": -0.09, "RPBE": 0.06, "ωB97M-V on a cluster": 0.0}, {"member": "(111)", "note": "Its own record lists a doubt. One of its states has partly filled levels, and so no true spin state.", "r²SCAN+rVV10": -0.44, "HSE06-D3(BJ)": -0.32, "rev-vdW-DF2": -0.67, "RPBE": -0.34}], "agreement": {"margin": 0.03, "all methods but CCSD(T) on a cluster and RPBE and ωB97M-V on a cluster": {"on_each_member's_sign": {"agree": 1, "disagree": 0, "too_close_to_tell": 1}, "on_each_pair's_order": {"agree": 1, "disagree": 0}}, "all methods": {"on_each_member's_sign": {"agree": 1, "disagree": 1}, "on_each_pair's_order": {"agree": 1, "disagree": 0}}, "HSE06-D3(BJ) against r²SCAN+rVV10": {"on_each_member's_sign": {"agree": 1, "disagree": 0, "too_close_to_tell": 1}, "on_each_pair's_order": {"agree": 1, "disagree": 0}, "mean_difference": 0.09, "mean_absolute_difference_as_percent_of_the_mean_size": 34.0, "mean_absolute_difference_in_changes_between_members_as_percent_of_their_mean_size": 17.1}, "rev-vdW-DF2 against r²SCAN+rVV10": {"on_each_member's_sign": {"agree": 2, "disagree": 0}, "on_each_pair's_order": {"agree": 1, "disagree": 0}, "mean_difference": -0.115, "mean_absolute_difference_as_percent_of_the_mean_size": 43.4, "mean_absolute_difference_in_changes_between_members_as_percent_of_their_mean_size": 65.7}, "RPBE against r²SCAN+rVV10": {"on_each_member's_sign": {"agree": 1, "disagree": 1}, "on_each_pair's_order": {"agree": 1, "disagree": 0}, "mean_difference": 0.125, "mean_absolute_difference_as_percent_of_the_mean_size": 47.2, "mean_absolute_difference_in_changes_between_members_as_percent_of_their_mean_size": 14.3}}}, {"quantity": "the reaction energy, in eV", "methods_and_checks": ["Plane-wave PAW DFT on slabs in the DFT code, with no zero-point terms. A learned potential proposed the structures, r²SCAN+rVV10 converged them, and any other method is a single point on those. This sort of step missed our check against measurements. Against 3 measured activation energies for an H atom to take hydrogen from silicon or diamond, with zero-point terms added and the lowest of our mechanisms for each, r²SCAN+rVV10 was off by 0.15 eV on average (131% of their mean size), and too low in each. Most of that error is diamond's, as silicon has almost no barrier. RPBE has no dispersion term, so can put a state that dispersion binds, as it does a large adsorbed molecule, far too high. The methods' agreement is therefore also counted without it. A value “on a cluster” is a hybrid's on the slab, corrected to the named method on a cluster that is cut from it, and so isn't independent of that hybrid's."], "members": [{"member": "(001)-2×1", "r²SCAN+rVV10": -0.36, "CCSD(T) on a cluster": -0.29, "HSE06-D3(BJ)": -0.24, "rev-vdW-DF2": -0.5, "RPBE": -0.84, "ωB97M-V on a cluster": -0.23}, {"member": "(111)", "note": "Its own record lists a doubt. One of its states has partly filled levels, and so no true spin state.", "r²SCAN+rVV10": -0.42, "CCSD(T) on a cluster": -0.37, "HSE06-D3(BJ)": -0.32, "rev-vdW-DF2": -0.56, "RPBE": -1.0, "ωB97M-V on a cluster": -0.31}], "agreement": {"margin": 0.03, "all methods but CCSD(T) on a cluster and RPBE and ωB97M-V on a cluster": {"on_each_member's_sign": {"agree": 2, "disagree": 0}, "on_each_pair's_order": {"agree": 1, "disagree": 0}}, "all methods": {"on_each_member's_sign": {"agree": 2, "disagree": 0}, "on_each_pair's_order": {"agree": 1, "disagree": 0}}, "HSE06-D3(BJ) against r²SCAN+rVV10": {"on_each_member's_sign": {"agree": 2, "disagree": 0}, "on_each_pair's_order": {"agree": 1, "disagree": 0}, "mean_difference": 0.11, "mean_absolute_difference_as_percent_of_the_mean_size": 28.2, "mean_absolute_difference_in_changes_between_members_as_percent_of_their_mean_size": 33.3}, "rev-vdW-DF2 against r²SCAN+rVV10": {"on_each_member's_sign": {"agree": 2, "disagree": 0}, "on_each_pair's_order": {"agree": 1, "disagree": 0}, "mean_difference": -0.14, "mean_absolute_difference_as_percent_of_the_mean_size": 35.9, "mean_absolute_difference_in_changes_between_members_as_percent_of_their_mean_size": 0.0}, "CCSD(T) on a cluster against r²SCAN+rVV10": {"on_each_member's_sign": {"agree": 2, "disagree": 0}, "on_each_pair's_order": {"agree": 1, "disagree": 0}, "mean_difference": 0.06, "mean_absolute_difference_as_percent_of_the_mean_size": 15.4, "mean_absolute_difference_in_changes_between_members_as_percent_of_their_mean_size": 33.3}, "RPBE against r²SCAN+rVV10": {"on_each_member's_sign": {"agree": 2, "disagree": 0}, "on_each_pair's_order": {"agree": 1, "disagree": 0}, "mean_difference": -0.53, "mean_absolute_difference_as_percent_of_the_mean_size": 135.9, "mean_absolute_difference_in_changes_between_members_as_percent_of_their_mean_size": 166.7}, "ωB97M-V on a cluster against r²SCAN+rVV10": {"on_each_member's_sign": {"agree": 2, "disagree": 0}, "on_each_pair's_order": {"agree": 1, "disagree": 0}, "mean_difference": 0.12, "mean_absolute_difference_as_percent_of_the_mean_size": 30.8, "mean_absolute_difference_in_changes_between_members_as_percent_of_their_mean_size": 33.3}}}]}